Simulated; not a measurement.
{"material": "amorphous Y₂O₃", "defect": "C in place of Y", "method": "These results are calculated by density functional theory, in the hybrid HSE06 unless a key names another functional. The film is modelled by 6 periodic cells, with no surface, which were chosen from 12 for a low energy and a wide gap. First the learned potential PET-MAD-S 1.6 quenched them from the melt at about 600 K/ps, with springs to keep hot anions from pairing. r²SCAN then aged each by keeping whichever of over 100 local disturbances lowered it, and r²SCAN+rVV10 relaxed it to zero stress. Plain r²SCAN then relaxed its atoms once more. Each site is a random Y atom of a cell. The film only relaxes about the defect, and isn't melted or annealed with it, so an impurity that was there during growth may be bonded otherwise. Our plane-wave PAW DFT code relaxed each charge at fixed volume and spin, first in r²SCAN (500 eV) from distorted starts and from the neighbouring charges' structures, and then in HSE06 (450 eV) from the best of those, at the k-point (¼, ¼, ¼), with Γ too for the band edges. Spin–orbit coupling and zero-point motion are left out. Charged cells have Kumagai and Oba's correction, and vertical levels that of Gake et al., both in our own code, with the film's dielectric constants from perturbation theory in r²SCAN, at Γ in one to three of its cells.", "known_error": "In our tests, mostly on vacancies, H and main-group guests in oxides and nitrides, a site's thermodynamic level in HSE06 moved by 0.05 eV in VASP at the same structures (root mean square), by 0.2 in a cell four times as large, and by 0.2 with 60% more starts, which moved a mean of six sites by 0.1. Most hardly moved, and a few by 1 eV or more. Those starts moved HSE06's vertical levels by 0.4 eV, and formation energies in both HSE06 and r²SCAN by 0.2, apart from two sites in Si₃N₄. Where we compared them, HSE06's gaps of such cells lay from about 1.5 eV under measured ones (SiO₂ and AlN) to about 1 over (Nb₂O₅), so whether a level near an edge is in a real film's gap isn't settled.", "check_against_measurements": "In HSE06, eleven vertical levels in amorphous oxides were 0.9 eV from measured absorption, photoemission and detrapping energies (root mean square), which misses our bar of 0.6, though an absorption also has the attraction that these leave out. The error in a change was 1.2 eV, against 2.1 for predicting none. HSE06's thermodynamic levels in two silicate glasses failed against redox potentials in melts: under 80% of pairs were in order, and changes were worse than predicting none. A melt compensates each charge and these cells don't, and the errors follow the defect's charge, by about 1 eV for each unit.", "definitions": "A level is the Fermi level at which two relaxed charges are equal in energy, whatever barrier lies between them. A vertical level keeps the atoms of its first charge, and has no attraction between electron and hole. Each method's edges are its own highest filled and lowest empty levels of the same cell with nothing added. They can be tail states, and they and the film's own traps can lie on the miscoordinated atoms that a fast quench leaves. U is the level at which a charge gains an electron less that at which it loses one. It is given only at sites where every carrier is on or beside the defect, and the spin on the C changes in both steps with no bond between anions made or broken, so its mean needn't be the difference of the mean levels. A carrier counts as spread if under about half of it lies in a sphere of 15 atoms' volume. So small a cell can't hold a shallow, hydrogen-like state. A state with no unpaired electron is spin-restricted. Each method has its own state of each charge, which is the lowest that it found, except that one with a spread carrier has to be 0.7 eV lower to count, and one with a carrier trapped elsewhere 0.5 eV. Charges that weren't tried can be lower, as the film itself can trap further carriers. A bond is any contact within 0.45 Å of the covalent radii's sum that no third atom bridges at over 80°. Formation energies have the Fermi level at the method's own valence edge, and exchange atoms with graphite and hcp Y. They leave out what the glass itself gained, where undoing the defect shows a gain. If the C held all the change, its formal valence would be the charge plus 3. An atom's spin or share is that in its Voronoi cell.", "charges_tried": ["+1", "0", "−1"], "site": "2 of 6", "place_angstrom": [7.5, 0.82, 10.76], "bonds_of_the_Y_that_was_there_in_r2scan": "O at 2.20, O at 2.25, O at 2.27, O at 2.27, O at 2.37, O at 2.45 Å", "the_host_cells_atoms_by_number_of_bonds_in_r2scan": {"O": {"3": 4, "4": 47, "5": 11, "6": 1}, "Y": {"5": 3, "6": 27, "7": 12}}, "structure_before_relaxing_made_from_the_r2scan_host": {"lattice_angstrom": [[11.455, 0.092, 0.089], [0.092, 11.572, -0.126], [0.09, -0.124, 11.455]], "positions_angstrom": {"O1": [4.15, 7.59, 1.45], "O2": [3.32, 0.15, 6.39], "O3": [8.5, 4.75, 6.51], "O4": [3.83, 10.41, 1.2], "O5": [8.92, -0.12, 9.25], "O6": [6.04, 8.79, 7.03], "O7": [9.26, 0.54, 0.74], "O8": [3.21, 8.21, 4.24], "O9": [7.37, 13.41, 3.68], "O10": [1.26, 9.61, 11.35], "O11": [6.5, 11.57, 6.21], "O12": [5.16, 11.05, 3.72], "O13": [8.3, 5.73, 9.24], "O14": [3.01, 2.7, 5.67], "O15": [9.29, 10.28, 6.3], "O16": [1.17, 6.9, 1.52], "O17": [6.45, 7.54, 3.89], "O18": [9.6, 9.3, 11.13], "O19": [0.4, 8.62, 5.49], "O20": [8.01, 2.88, 9.54], "O21": [9.29, 7.41, 6.0], "O22": [3.98, 9.68, 9.86], "O23": [5.86, 2.96, 6.08], "O24": [5.26, 3.22, 8.71], "O25": [3.63, 4.9, 2.21], "O26": [6.92, 2.19, 1.05], "O27": [11.32, 3.53, 6.54], "O28": [2.97, 9.13, 7.36], "O29": [8.6, 8.38, 8.49], "O30": [8.04, 9.95, 3.77], "O31": [5.69, 5.8, 7.68], "O32": [11.65, 6.33, 7.05], "O33": [6.07, 7.44, 9.97], "O34": [3.59, 5.32, 4.93], "O35": [9.76, 6.69, 3.42], "O36": [2.46, 3.6, 8.33], "O37": [0.7, 0.8, 0.2], "O38": [7.3, 8.3, 1.05], "O39": [4.67, 4.47, 11.12], "O40": [4.44, 2.32, 3.11], "O41": [-0.59, 4.27, 9.55], "O42": [10.25, 3.59, 0.99], "O43": [6.17, 0.18, 9.04], "O44": [7.22, 5.12, 11.94], "O45": [0.8, 5.19, 4.1], "O46": [1.7, 10.59, 3.31], "O47": [2.89, 6.92, 9.91], "O48": [2.9, 0.8, 9.14], "O49": [0.15, 7.43, 9.55], "O50": [6.61, 10.89, 0.46], "O51": [6.46, 4.93, 3.2], "O52": [9.55, 3.8, 3.85], "O53": [9.9, 0.8, 3.59], "O54": [0.5, 0.48, 5.97], "O55": [8.9, 1.73, 6.65], "O56": [0.16, 10.06, 8.44], "O57": [1.88, 4.11, 11.0], "O58": [9.65, 6.49, 0.62], "O59": [10.59, 9.57, 2.28], "O60": [4.03, 1.57, 0.29], "O61": [0.95, 2.18, 3.07], "O62": [2.92, 6.2, 7.37], "O63": [-0.2, 1.56, 8.88], "Y64": [9.75, 3.48, 7.99], "Y65": [6.03, 9.42, 4.78], "Y66": [4.6, 6.49, 3.45], "Y67": [7.4, 3.78, 4.8], "Y68": [0.33, 2.67, 10.79], "Y69": [7.76, 6.56, 2.3], "Y70": [6.23, 4.97, 9.73], "Y71": [1.9, -1.37, 5.56], "Y72": [1.86, 8.81, 9.34], "Y73": [5.47, 3.79, 1.54], "Y74": [1.27, 5.49, 8.82], "Y75": [7.63, 10.21, 7.83], "Y76": [5.14, 0.53, 1.92], "Y77": [10.67, 8.26, 7.6], "Y78": [8.28, 7.58, 10.51], "Y79": [4.35, 10.89, 8.0], "Y80": [6.79, 1.95, 7.79], "Y81": [10.51, 11.75, 7.42], "Y82": [4.1, 4.32, 6.89], "Y83": [-0.35, 5.28, 2.22], "Y84": [9.95, 8.81, 4.38], "Y85": [8.99, 4.65, -0.48], "Y86": [1.83, 1.78, 7.3], "Y87": [1.93, 6.74, 5.53], "Y88": [11.24, 8.05, 11.92], "Y89": [11.06, 2.31, 4.8], "Y90": [4.47, 7.55, 8.27], "Y91": [2.95, 5.94, 0.39], "Y92": [11.67, 0.2, 2.39], "Y93": [2.51, 8.91, 2.22], "Y94": [10.78, 11.05, 10.46], "Y95": [3.64, 2.83, 10.08], "Y96": [8.29, 11.86, 4.87], "Y97": [7.64, 6.74, 7.28], "Y98": [2.63, 3.6, 3.69], "Y99": [5.28, 8.99, 0.15], "Y100": [8.83, 2.24, 2.2], "Y101": [10.34, 5.51, 5.44], "Y102": [4.73, 1.3, 5.06], "Y103": [2.81, -0.21, 11.18], "Y104": [8.48, 10.14, 1.53], "C105": [7.5, 0.82, 10.76]}}, "gap_in_hse06_ev": 5.22, "gap_in_r2scan_ev": 4.22, "levels": [{"charges": "+1/0", "above_valence_edge_in_hse06_ev": 4.95, "below_conduction_edge_in_hse06_ev": 0.27, "above_valence_edge_in_r2scan_ev": 4.02}, {"charges": "0/−1", "above_valence_edge_in_hse06_ev": 2.09, "below_conduction_edge_in_hse06_ev": 3.13, "above_valence_edge_in_r2scan_ev": 1.32}, {"charges": "+1/−1", "above_valence_edge_in_hse06_ev": 3.52, "below_conduction_edge_in_hse06_ev": 1.7, "above_valence_edge_in_r2scan_ev": 2.67}], "vertical_levels": [{"from_charge": "0", "to_charge": "+1", "above_valence_edge_in_hse06_ev": 2.47, "below_conduction_edge_in_hse06_ev": 2.75}, {"from_charge": "−1", "to_charge": "0", "above_valence_edge_in_hse06_ev": 0.35, "below_conduction_edge_in_hse06_ev": 4.87}], "u_by_charge_in_hse06_ev": {"0": -2.85}, "states_in_hse06": [{"charge": "+1", "unpaired_electrons": 0, "lowest_of_the_charges_tried_at_fermi_levels": "below 3.52 eV", "formation_energy_in_r2scan_ev": 5.08, "correction_included_in_hse06_ev": -0.14, "bonds_of_the_added_C": "O at 1.24, O at 1.29, O at 1.32 Å", "unpaired_electrons_tried_in_either_method": [0], "starts": {"HSE06": 1, "r²SCAN": 12}, "largest_force_ev_per_angstrom": 0.039, "relaxed_positions_of_atoms_that_moved_over_0.15_angstrom": {"O3": [8.75, 4.72, 6.51], "O4": [3.55, 10.45, 1.1], "O5": [8.59, 0.09, 8.6], "O6": [5.61, 9.05, 7.02], "O7": [9.04, 0.56, 0.82], "O8": [3.22, 8.36, 4.21], "O9": [7.38, 13.77, 3.26], "O10": [1.16, 9.38, 11.56], "O11": [6.44, 11.61, 6.06], "O12": [4.11, 11.12, 3.97], "O13": [8.22, 5.86, 9.44], "O14": [3.16, 2.79, 5.77], "O15": [9.09, 10.3, 5.87], "O16": [1.02, 6.88, 1.43], "O17": [6.45, 7.79, 3.95], "O18": [9.42, 9.42, 11.05], "O19": [0.41, 8.77, 5.44], "O20": [8.14, 3.17, 9.16], "O21": [9.41, 7.35, 6.08], "O22": [3.74, 9.58, 9.83], "O23": [6.12, 2.94, 6.06], "O24": [5.34, 3.0, 8.68], "O25": [3.82, 4.92, 2.32], "O26": [5.46, 1.2, -0.45], "O27": [11.54, 3.49, 6.37], "O28": [2.71, 8.89, 7.34], "O29": [8.47, 8.38, 8.38], "O30": [7.22, 10.53, 3.39], "O31": [5.82, 5.72, 7.84], "O32": [11.84, 6.39, 7.12], "O33": [5.89, 7.48, 10.09], "O34": [3.74, 5.52, 5.07], "O36": [2.59, 3.48, 8.42], "O37": [0.18, 0.55, -0.05], "O38": [7.03, 8.41, 1.05], "O39": [4.89, 4.24, 11.28], "O41": [-0.43, 4.08, 9.5], "O42": [10.57, 3.67, 0.93], "O43": [5.95, -0.07, 9.13], "O44": [7.69, 3.71, 12.14], "O45": [0.94, 5.33, 4.07], "O46": [1.43, 10.68, 2.98], "O49": [0.01, 7.29, 9.65], "O50": [6.48, 10.75, -0.46], "O51": [6.58, 5.13, 3.2], "O52": [9.77, 3.86, 3.76], "O53": [9.89, 0.9, 3.43], "O54": [0.57, 0.46, 5.81], "O55": [9.04, 1.75, 6.32], "O56": [-0.13, 9.98, 8.49], "O57": [2.02, 4.16, 10.91], "O58": [9.27, 6.56, 0.63], "O59": [10.02, 9.5, 2.29], "O60": [2.66, 1.67, 0.42], "O61": [1.38, 2.2, 3.19], "O62": [3.06, 6.06, 7.53], "O63": [-0.25, 1.4, 8.62], "Y64": [9.99, 3.22, 7.88], "Y65": [5.62, 9.67, 4.63], "Y67": [7.63, 3.85, 4.77], "Y68": [0.59, 2.56, 10.85], "Y69": [7.81, 6.84, 2.48], "Y70": [6.41, 4.54, 9.74], "Y71": [2.0, -1.22, 5.24], "Y72": [1.7, 8.65, 9.42], "Y73": [5.61, 3.62, 1.85], "Y74": [1.42, 5.35, 8.92], "Y75": [7.52, 10.11, 7.5], "Y76": [2.98, 0.76, 2.47], "Y77": [10.65, 8.14, 7.72], "Y78": [8.02, 7.76, 10.48], "Y79": [4.12, 10.65, 7.94], "Y80": [7.02, 1.82, 7.85], "Y81": [10.51, 11.56, 7.08], "Y82": [4.26, 4.28, 7.0], "Y85": [9.22, 4.7, -0.58], "Y87": [2.15, 7.03, 5.81], "Y88": [10.98, 8.01, 11.86], "Y89": [11.18, 2.22, 4.63], "Y90": [4.49, 7.45, 8.4], "Y91": [3.08, 5.8, 0.42], "Y92": [11.06, -0.24, 2.0], "Y93": [2.29, 8.83, 2.06], "Y94": [10.08, 11.32, 10.15], "Y95": [3.73, 2.63, 10.16], "Y96": [8.17, 12.05, 4.57], "Y97": [7.8, 6.48, 7.36], "Y98": [2.69, 3.88, 3.91], "Y99": [4.98, 8.99, 0.13], "Y100": [8.92, 2.48, 1.94], "Y101": [10.61, 5.48, 5.51], "Y103": [2.37, -0.35, 11.02], "Y104": [8.05, 10.34, 1.38], "C105": [5.99, 0.05, 10.45]}}, {"charge": "0", "unpaired_electrons": 1, "carriers": "on or beside the defect", "formation_energy_in_r2scan_ev": 9.1, "bonds_of_the_added_C": "O at 1.31, O at 1.38, O at 1.42 Å", "atoms_with_most_spin": [{"atom": "C105", "spin": 0.59}, {"atom": "O26", "spin": 0.13, "from_the_added_atom_angstrom": 1.3, "bonds": "C at 1.31, Y at 2.34, Y at 3.00 Å"}], "other_minima": [{"uncorrected_energy_over_this_in_hse06_ev": 0.1, "unpaired_electrons": 1}], "unpaired_electrons_tried_in_either_method": [1], "starts": {"HSE06": 2, "r²SCAN": 15}, "largest_force_ev_per_angstrom": 0.019, "relaxed_positions_of_atoms_that_moved_over_0.15_angstrom": {"O3": [8.75, 4.72, 6.51], "O4": [3.53, 10.45, 1.13], "O5": [8.62, 0.09, 8.54], "O6": [5.59, 9.01, 7.01], "O7": [9.05, 0.58, 0.81], "O8": [3.22, 8.36, 4.21], "O9": [7.38, 13.78, 3.25], "O10": [1.17, 9.37, 11.57], "O11": [6.44, 11.57, 5.99], "O12": [4.08, 11.13, 3.97], "O13": [8.22, 5.87, 9.44], "O14": [3.16, 2.79, 5.78], "O15": [9.08, 10.29, 5.82], "O16": [1.02, 6.88, 1.43], "O17": [6.45, 7.79, 3.95], "O18": [9.43, 9.42, 11.04], "O19": [0.41, 8.77, 5.43], "O20": [8.14, 3.18, 9.17], "O21": [9.41, 7.34, 6.07], "O22": [3.71, 9.55, 9.83], "O23": [6.13, 2.91, 6.09], "O24": [5.35, 3.0, 8.72], "O25": [3.83, 4.93, 2.33], "O26": [5.07, 0.97, -0.53], "O27": [11.53, 3.5, 6.37], "O28": [2.69, 8.85, 7.35], "O29": [8.45, 8.38, 8.37], "O30": [7.18, 10.55, 3.32], "O31": [5.82, 5.71, 7.85], "O32": [11.84, 6.39, 7.12], "O33": [5.86, 7.44, 10.11], "O34": [3.75, 5.53, 5.09], "O36": [2.6, 3.46, 8.44], "O37": [0.18, 0.51, -0.09], "O38": [7.04, 8.38, 1.05], "O39": [4.89, 4.23, 11.3], "O41": [-0.43, 4.05, 9.48], "O42": [10.57, 3.67, 0.92], "O43": [5.96, -0.13, 9.01], "O44": [7.69, 3.73, 12.13], "O45": [0.94, 5.34, 4.07], "O46": [1.41, 10.69, 2.98], "O48": [2.75, 0.7, 9.13], "O49": [-0.02, 7.28, 9.65], "O50": [6.51, 10.7, -0.49], "O51": [6.59, 5.13, 3.22], "O52": [9.77, 3.86, 3.76], "O53": [9.89, 0.9, 3.41], "O54": [0.58, 0.46, 5.8], "O55": [9.07, 1.75, 6.26], "O56": [-0.14, 9.97, 8.47], "O57": [2.0, 4.18, 10.93], "O58": [9.28, 6.55, 0.63], "O59": [10.01, 9.49, 2.28], "O60": [2.54, 1.71, 0.45], "O61": [1.38, 2.22, 3.22], "O62": [3.05, 6.03, 7.54], "O63": [-0.27, 1.38, 8.59], "Y64": [9.98, 3.19, 7.87], "Y65": [5.62, 9.69, 4.61], "Y66": [4.65, 6.63, 3.49], "Y67": [7.63, 3.82, 4.8], "Y68": [0.61, 2.54, 10.86], "Y69": [7.82, 6.84, 2.48], "Y70": [6.41, 4.55, 9.76], "Y71": [2.01, -1.21, 5.23], "Y72": [1.68, 8.65, 9.42], "Y73": [5.62, 3.63, 1.87], "Y74": [1.42, 5.33, 8.93], "Y75": [7.47, 10.11, 7.5], "Y76": [2.96, 0.78, 2.48], "Y77": [10.63, 8.13, 7.73], "Y78": [8.0, 7.78, 10.47], "Y79": [4.11, 10.65, 7.97], "Y80": [7.0, 1.76, 7.95], "Y81": [10.51, 11.53, 7.05], "Y82": [4.26, 4.26, 7.02], "Y85": [9.23, 4.7, -0.59], "Y87": [2.16, 7.04, 5.83], "Y88": [10.96, 8.01, 11.87], "Y89": [11.17, 2.21, 4.64], "Y90": [4.47, 7.44, 8.41], "Y91": [3.09, 5.81, 0.42], "Y92": [11.04, -0.25, 1.96], "Y93": [2.29, 8.83, 2.06], "Y94": [10.06, 11.33, 10.12], "Y95": [3.75, 2.57, 10.19], "Y96": [8.17, 12.02, 4.54], "Y97": [7.78, 6.48, 7.36], "Y98": [2.69, 3.89, 3.93], "Y99": [4.99, 9.04, 0.11], "Y100": [8.92, 2.49, 1.93], "Y101": [10.61, 5.48, 5.51], "Y102": [4.71, 1.38, 5.19], "Y103": [2.41, -0.35, 11.03], "Y104": [8.0, 10.36, 1.31], "C105": [6.12, 0.13, 10.39]}}, {"charge": "−1", "unpaired_electrons": 0, "carriers": "on or beside the defect", "lowest_of_the_charges_tried_at_fermi_levels": "above 3.52 eV", "formation_energy_in_r2scan_ev": 10.42, "correction_included_in_hse06_ev": 0.27, "bonds_of_the_added_C": "O at 1.30, O at 1.31, Y at 2.61 Å", "unpaired_electrons_tried_in_either_method": [0, 2], "starts": {"HSE06": 1, "r²SCAN": 36}, "largest_force_ev_per_angstrom": 0.044, "relaxed_positions_of_atoms_that_moved_over_0.15_angstrom": {"O2": [3.37, 0.35, 6.67], "O3": [8.6, 4.68, 6.66], "O4": [3.5, 10.29, 1.19], "O5": [8.87, -0.03, 8.98], "O6": [6.2, 8.47, 6.82], "O7": [8.96, 0.62, 0.66], "O9": [7.43, 13.6, 3.61], "O10": [1.07, 9.53, 11.28], "O11": [6.55, 11.34, 5.99], "O12": [4.37, 10.95, 4.2], "O13": [8.03, 5.76, 9.51], "O15": [9.35, 10.23, 6.14], "O17": [6.37, 7.66, 3.73], "O20": [8.26, 2.97, 9.72], "O22": [3.71, 9.73, 9.96], "O23": [5.84, 3.16, 6.18], "O24": [5.6, 2.23, 9.42], "O26": [6.25, 1.64, 0.91], "O28": [3.11, 9.2, 7.35], "O30": [7.95, 10.05, 3.7], "O31": [5.69, 5.63, 7.86], "O33": [5.97, 7.85, 9.93], "O36": [2.77, 3.61, 8.4], "O37": [0.34, 0.72, 0.2], "O38": [7.14, 8.37, 1.05], "O39": [4.97, 4.38, 11.16], "O40": [4.38, 2.35, 3.38], "O42": [10.5, 3.66, 1.0], "O43": [6.18, -0.62, 9.22], "O44": [7.78, 4.1, 12.66], "O48": [2.75, 0.86, 9.32], "O50": [6.33, 11.06, 0.62], "O51": [6.37, 5.02, 3.41], "O52": [9.71, 3.85, 3.88], "O53": [9.9, 0.92, 3.48], "O54": [0.71, 0.45, 5.95], "O55": [9.39, 1.63, 6.32], "O58": [9.4, 6.59, 0.63], "O60": [3.16, 1.6, 0.61], "O61": [1.25, 1.93, 3.18], "Y64": [9.79, 3.13, 7.99], "Y67": [7.42, 3.8, 4.95], "Y70": [6.39, 4.25, 9.46], "Y71": [2.23, -1.26, 5.48], "Y73": [5.52, 3.62, 1.87], "Y75": [7.61, 10.12, 7.67], "Y76": [3.44, 0.53, 2.6], "Y78": [8.05, 7.71, 10.5], "Y79": [4.29, 11.0, 8.26], "Y80": [7.26, 0.98, 10.2], "Y81": [10.66, 11.57, 7.25], "Y82": [4.08, 4.43, 6.78], "Y85": [9.13, 4.71, -0.47], "Y88": [11.11, 8.01, 11.79], "Y91": [3.1, 5.85, 0.32], "Y92": [11.47, 0.07, 2.35], "Y93": [2.3, 8.75, 2.19], "Y94": [10.51, 11.11, 10.37], "Y95": [3.68, 2.69, 10.29], "Y99": [5.08, 9.08, 0.17], "Y100": [8.84, 2.46, 2.11], "Y101": [10.4, 5.41, 5.55], "Y102": [4.84, 1.39, 5.39], "Y103": [2.44, -0.29, 11.17], "C105": [5.81, 0.41, 12.79]}}]}